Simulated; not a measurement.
{"formula": "EuHf(BO3)2", "space_group": "R-3", "property": "Bader charges", "method": {"name": "r²SCAN, with Bader's analysis of the density", "program": "our DFT code", "known_error": "In our tests on over 100 crystals, our DFT code's and VASP's mean charges of an element differed by 0.01 e in the median, and by about 0.3 e at most, in perchlorates, where our DFT code's match a calculation with all the electrons."}, "notes": ["A Bader charge is not an oxidation state: in a salt it's usually smaller, and in an alloy it also counts how the atoms share the space.", "Our own script averages the atoms' charges, and gives any maximum of the density on a bond between two like atoms of a non-metal or metalloid to those atoms.", "The values leave out spin–orbit coupling.", "The remaining notes are on the crystal's structure and ground state.", "r²SCAN can make the volume of a compound of divalent Eu 5% too small.", "r²SCAN puts europium's filled 4f states too high, so the real gap may be much wider than r²SCAN's.", "With spin–orbit coupling a gap in r²SCAN is usually too narrow, so it needn't be nearer the real one than the gap without.", "r²SCAN can choose the wrong magnetic order, or give one to a crystal that really has none."], "caution": "The crystal's structure or ground state is in some doubt; see the notes after the results.", "structure": {"cell": {"a": 5.032, "c": 16.551}, "sites": [["Eu", "3a", 0, 0, 0], ["Hf", "3b", 0, 0, 0.5], ["B", "6c", 0, 0, 0.2398], ["O", "18f", 0.0363, 0.4263, 0.9077]], "relaxed_in": "r²SCAN", "starting_structure": "a calculated one from the Open Quantum Materials Database"}, "values": {"mean_charges_e": {"Eu": 1.69, "Hf": 2.79, "B": 2.42, "O": -1.55}, "mean_basin_volumes_Å3": {"Eu": 18.7, "Hf": 9.9, "B": 1.6, "O": 14.9}}, "ground_state": {"method": "r²SCAN", "program": "our DFT code", "energy_above_hull_meV_per_atom": 0, "magnetic_order": "ferromagnetic", "kind_of_order_is_decided_in_this_method": false}, "notes_on_the_results": {"notes": ["The remaining notes are on the crystal's structure and ground state.", "The magnetic order is undecided, since the lowest states are too close to rank with confidence.", "The gap depends on the order: in r²SCAN and on the same k-points, another state, with opposed spins and no net moment, has a gap that is 0.06 eV wider."]}, "run_times": {"this_property": ["Our DFT code, r²SCAN single point with Bader charges (10 atoms, 400 k-points, spin-polarised): 21 s on 16 vCPUs (Intel Xeon)."]}}